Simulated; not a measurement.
{"formula": "Tl3TaSe4", "space_group": "I-43m", "property": "Raman spectrum", "method": {"name": "harmonic modes at Γ, from force constants by displacements in r²SCAN+rVV10, and Born charges and Raman tensors by perturbation theory in r²SCAN, with Placzek's formula for a powder's areas at 532 nm and 300 K, off resonance", "program": "The DFT code, with our own scripts for the modes, their symmetries and their areas", "known_error": "In our tests on 40 insulators, half of 110 measured Raman lines were met within 1.4%, and nine in ten within 7%; the line of largest area was the one that is measured strongest in 8 of 10 crystals (whose spectra we took from memory), and no efficiency was set against a measured one."}, "notes": ["Strongest means of largest area. Widths aren't calculated, and a narrow line may stand taller.", "Only a few kinds of bond are examined in naming a mode's motion, so it may also stretch others.", "The vibrations are calculated without spin–orbit coupling, which can shift them with such heavy atoms.", "Stability away from Γ wasn't calculated.", "The remaining notes are on the crystal's structure and ground state.", "The gap in r²SCAN+rVV10 is typically 20 to 30% too narrow, by our tests.", "With spin–orbit coupling a gap in r²SCAN+rVV10 is usually too narrow, so it needn't be nearer the real one than the gap without."], "caution": "Some of these results are doubtful; see the notes after them.", "structure": {"cell": {"a": 7.873}, "sites": [["Tl", "6b", 0, 0.5, 0.5], ["Ta", "2a", 0, 0, 0], ["Se", "8c", 0.176, 0.176, 0.176]], "relaxed_in": "r²SCAN+rVV10", "starting_structure": "a calculated one from the Materials Project"}, "values": {"lines_allowed_by_symmetry": 6, "strongest_line_cm-1": 98, "strongest_line_percent_of_area": 81, "strongest_line_efficiency_1e-9_per_cm_per_sr": 8200, "total_efficiency_1e-9_per_cm_per_sr": 10000, "lines": [{"frequency_cm-1": 31, "symmetry": "T2", "area_percent_of_strongest": null, "kinetic_energy_and_motion": "Tl 86%"}, {"frequency_cm-1": 60, "symmetry": "T2", "area_percent_of_strongest": "<1", "kinetic_energy_and_motion": "Tl 56%, Se 24%, Ta 19%"}, {"frequency_cm-1": 98, "symmetry": "E", "area_percent_of_strongest": 100, "kinetic_energy_and_motion": "Se 100%; bends TaSe₄ groups"}, {"frequency_cm-1": 105, "symmetry": "T2", "area_percent_of_strongest": "<1", "kinetic_energy_and_motion": "Se 84%; bends TaSe₄ groups"}, {"frequency_cm-1": 252, "symmetry": "A1", "area_percent_of_strongest": 19, "kinetic_energy_and_motion": "Se 100%; stretches Ta–Se symmetrically"}, {"frequency_cm-1": 275, "symmetry": "T2", "area_percent_of_strongest": 4, "kinetic_energy_and_motion": "Se 57%, Ta 43%; stretches Ta–Se antisymmetrically"}], "optical_modes_by_where_symmetry_allows_them": {"Raman": "A1 + E", "Raman and infrared": "4T2", "neither Raman nor infrared": "2T1"}, "mean_electronic_permittivity": 7.24}, "ground_state": {"method": "r²SCAN+rVV10", "program": "dft", "energy_above_hull_meV_per_atom": 0, "magnetic_order": "none"}, "notes_on_the_results": {"notes": ["Its lines under 50 cm⁻¹ aren't counted among the strongest, in the shares or in the efficiencies. They lie close to the laser's own line, and their areas go nearly as the inverse square of an unsure frequency. As calculated, and in percent of the strongest line above 50 cm⁻¹, the area is 25 at 31 cm⁻¹.", "With a least direct gap of only 2.42 eV in r²SCAN+rVV10, the Raman strengths are rough, and in our test a gap of 1.2 eV gave ZnO the wrong strongest line. They grow fast as a gap narrows, so any error in the gap shows in them, and a laser of 2.33 eV that is near the real gap, or above it, gives other strengths, by resonance.", "Polar modes are given at their transverse frequencies, with only the Raman area that is scattered within about 15 cm⁻¹ of those. Their longitudinal and oblique waves scatter at other frequencies, up to 284 cm⁻¹, and are left out of the lines, the total and the shares."]}, "run_times": {"this_property": ["r²SCAN+rVV10 finite-difference Γ-point phonons with their ground state (8 atoms, 4×4×4 k-mesh): 21 s on 16 vCPUs (AMD EPYC).", "r²SCAN DFPT permittivity and Born charges with their ground state (8 atoms, 4×4×4 k-mesh, further k-points of its own for the field's response): 55 s on 4 vCPUs (AMD EPYC).", "r²SCAN DFPT Raman tensors and χ⁽²⁾ with their ground state (8 atoms, 4×4×4 k-mesh, 6×6×6 k-mesh for the density and further k-points of its own for the field's response): 52 s on 16 vCPUs (Intel Xeon).", "Together these used 23 vCPU-minutes."]}}